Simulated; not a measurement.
{"formula": "Sc3IrGa3Si2", "space_group": "P-62m", "property": "optical response and colour of a metal", "method": {"name": "r²SCAN", "program": "dft", "known_error": "In our tests on 21 metals, its reflectance near 633 nm missed the measured one by 4 percentage points in the median, but by 19 to 28 in copper, TiN and AuAl₂, and in an earlier test by 38 in VN."}, "notes": ["The spectrum is that of independent particles, without local fields or spin–orbit coupling. The free electrons' damping isn't calculated, but taken as 0.1 eV. The transitions between bands are smeared by 0.1 eV, and their lifetimes, which would smooth peaks and dips, are left out.", "A reflectance is a flat surface's at normal incidence, and the colour is that of its mirror reflection in daylight. They and ε are means over polarisations. The film is free-standing and has that mean ε, and the sunlight is AM1.5G. The sphere is far smaller than the wavelength, and a value for a range is a mean over photon energy. The dip is the lowest clear local minimum from 390 to 750 nm, and its place is only rough.", "The lowest plasmon is taken as the first energy at which ε₁ rises through zero with an ε₂ under 2, or under 5 if that zero is sharp. The strongest peak of energy loss can lie far higher. Over 8 eV ε₁ often grazes zero, so the plasmon can be many eV wide, and another zero could have counted. Its energy hasn't been tested against measurement."], "structure": {"cell": {"a": 6.591, "c": 4.04}, "sites": [["Sc", "3f", 0.4159, 0, 0], ["Ir", "1a", 0, 0, 0], ["Ga", "3g", 0.7548, 0, 0.5], ["Si", "2d", "1/3", "2/3", 0.5]], "relaxed_in": "r²SCAN", "starting_structure": "a calculated one from the Alexandria database"}, "values": {"unscreened_plasma_energy_of_free_electrons_eV": 2.95, "least_unscreened_plasma_energy_over_polarisations_eV": 2.88, "polarisation_of_plasmon_and_onset": "none, as they are those of the mean ε", "lowest_plasmon_eV": 15.78, "interband_onset_eV": null, "reflectance_percent": {"450 nm": 53, "550 nm": 49, "633 nm": 49, "650 nm": 49}, "permittivity_at_633_nm": {"ε1": 13, "ε2": 20}, "dip_in_reflectance": {"wavelength_nm": 500, "reflectance_percent": 45}, "interband_ε2": {"0.5 eV": 25, "0.75 eV": 9.3, "1 eV": 13, "1.25 eV": 21, "1.5 eV": 18, "2 eV": 21, "3 eV": 21, "5 eV": 11}, "colour_CIELAB": {"L*": 75, "a*": 3, "b*": -3, "C*": 5}, "sunlight_absorbed_by_an_opaque_piece_percent": 51, "daylight_through_a_10_nm_film_percent": 22, "width_of_hyperbolic_range_eV": 0.0, "absorption_of_a_small_sphere_in_water_um2_per_um3": {"400 to 700 nm": 9.0, "700 to 1350 nm": 3.7}, "mean_interband_ε2_from_800_to_2500_nm": 16}, "ground_state": {"method": "r²SCAN", "program": "dft", "energy_above_hull_meV_per_atom": 9, "magnetic_order": "none"}, "notes_on_the_results": {"notes": ["The free electrons' plasma energy is 2.95 eV (2.9 across c and 3.1 along c). The mean ε₁ first rises through zero at 0.69 eV, but with an ε₂ of 14 that is too damped to count as a plasmon. The lowest zero that is sharp, or has little loss, is the plasmon at 15.78 eV.", "Up to 8 eV, the mean ε₂ of the transitions between bands has local peaks of 22 at 1.2 eV and 27 at 2.8 eV. It is already over 1 at 0.3 eV, the lowest energy that is looked at, so no onset is given. A clear window, in which it stays under 1 just above the plasmon, is looked for only where the plasmon lies under 5 eV.", "Between 0.5 and 5 eV, a small sphere of it in water absorbs with its most prominent peak at 0.70 eV, where its cross-section for each volume is 5.1 μm² per μm³ and ε is 0.98 + 13i for the polarisation that absorbs most. By 5 eV that cross-section has risen further, to 50. The sphere's plasmon needs ε₁ near −3.5 and a small ε₂.", "From 2.93 eV to 3.16 eV, ε₁ is negative for one polarisation and positive for another, and that is the widest of several such stretches. But to count as hyperbolic it has to be larger in size than ε₂ in both, and no such range is 0.05 eV wide. Within that stretch it comes nearest at 3.04 eV, where ε is −2.1 + 22i across c and 7.7 + 15i along c."]}, "run_times": {"this_property": ["r²SCAN single point with independent-particle optics (9 atoms, 539 k-points, 116 bands, k·p interpolation between the k-points): 63 s on 4 vCPUs (AMD EPYC)."]}}